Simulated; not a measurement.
{"formula": "CdCl2", "space_group": "R-3m", "property": "relaxed structure and ground state", "method": {"name": "r²SCANh", "program": "dft", "in_general": "The crystal is relaxed with density functional theory in a plane-wave PAW code, using r²SCANh, a hybrid of r²SCAN with a tenth of exact exchange, with spin. DFT starts from a learned potential's guess (PET-MAD or PET-OMat) where that lies near the starting structure, and from the starting structure too where the guess goes far. A few collinear magnetic orders are tried wherever a moment survives, and the relaxation keeps the starting symmetry unless such an order lowers it. All this is at 0 K, for perfectly ordered crystals, without zero-point energy, spin–orbit coupling, a Hubbard U or long-range dispersion forces. Here r²SCAN relaxes each crystal first and searches its magnetic orders. r²SCANh then relaxes it again on a coarser k-mesh, and its energy is corrected to the usual mesh by the change that r²SCAN shows between the two. That leaves an error of about 2 meV per atom in an insulator, and up to 20 in a metal. Where both functionals give a crystal no moments and a gap of over 0.15 eV, and r²SCAN shows that the coarser mesh displaces its structure, that is corrected in the same way."}, "structure": {"cell": {"a": 3.86, "c": 18.366}, "sites": [["Cd", "3a", 0, 0, 0], ["Cl", "6c", 0, 0, 0.2558]], "relaxed_in": "r²SCANh", "starting_structure": "a measured one from the Crystallography Open Database", "before_relaxation": {"space_group": "R-3m", "cell": {"a": 3.853, "c": 17.458}, "sites": [["Cd", "3a", 0, 0, 0], ["Cl", "6c", 0, 0, 0.25]]}}, "values": {"volume_Å3_per_atom": 26.33, "density_g_per_cm3": 3.85, "formation_energy_eV_per_atom": -1.396, "band_gap_eV": 5.01, "least_direct_gap_eV": 5.11, "magnetic_order": "none"}, "measured": ["Measured at an unlisted temperature: a = 3.853 Å and c = 17.458 Å (Zeitschrift für Kristallographie 74, 546, 1930; COD 1011332). Cells that old were often given in kX units, and so may be 0.2% too short. The relaxed volume is 5.6% larger. In the measured cell, the relaxed fractional coordinates put every atom within 0.11 Å of its measured place."], "notes_on_the_results": {"notes": ["Relaxed CdCl₂: space group R-3m, 3 atoms in the primitive cell, 26.33 Å³ per atom, 3.85 g/cm³", "Neighbours: Cd has 6 Cl at 2.64 Å [CdCl₆ octahedron, angles 86 to 94°]. Cl has 3 Cd at 2.64 Å. The shortest Cd–Cd distance is 3.86 Å.", "The strongest bonds, judged by their lengths, form layers, and the shortest contact between those is Cl–Cl at 3.96 Å.", "Formation energy: −1.396 eV per atom, from hcp Cd (space group P6_3/mmc) and Cl₂ molecules.", "Magnetism: no moments.", "r²SCAN had relaxed the crystal to 26.14 Å³ per atom.", "Band gap (r²SCANh): 5.01 eV, indirect, from the zone-boundary point k = (0, 0.5, 1) to Γ. The least direct gap is 5.11 eV, at Γ. On this structure r²SCAN's gap is 4.26 eV, and its least direct gap is 4.37 eV. Here k is in the reciprocal axes of the conventional cell."]}, "run_times": {"this_calculation": ["r²SCAN single point, 3 runs (3 atoms): from 1 s (32 k-points) to 6 s (108 k-points, spin-polarised) on 4 vCPUs (AMD EPYC), summing to 9 s.", "r²SCAN relaxation, 2 runs (3 atoms): 7 s (500 k-points, 2 steps) and 13 s (108 k-points, 7 steps) on 4 vCPUs (AMD EPYC).", "r²SCANh relaxation (3 atoms, 32 k-points, 7 steps): 35 s on 16 vCPUs (Intel Xeon).", "r²SCAN single point with band energies, 2 runs (3 atoms, 108 k-points): 2 s (bands at 24 k-points) and 4 s (bands at 98 k-points) on 4 vCPUs (AMD EPYC).", "r²SCANh single point with band energies (3 atoms, 64 k-points, bands at 2 k-points): 9 s on 16 vCPUs (AMD EPYC).", "Together these used 14 vCPU-minutes."]}}